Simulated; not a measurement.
{"formula": "MnNi2Ir", "space_group": "P4/mmm", "property": "Bader charges", "method": {"name": "r²SCAN, with Bader's analysis of the density", "program": "our DFT code", "known_error": "In our tests on over 100 crystals, our DFT code's and VASP's mean charges of an element differed by 0.01 e in the median, and by about 0.3 e at most, in perchlorates, where our DFT code's match a calculation with all the electrons."}, "notes": ["A Bader charge is not an oxidation state: in a salt it's usually smaller, and in an alloy it also counts how the atoms share the space.", "Our own script averages the atoms' charges, and gives any maximum of the density on a bond between two like atoms of a non-metal or metalloid to those atoms.", "Electrons between the atoms, as in an electride, count as an atom's unless the density has a maximum there.", "The values leave out spin–orbit coupling.", "The remaining notes are on the crystal's structure and ground state.", "r²SCAN can give a metal moments that are too large, or that the real one lacks, and can choose the wrong order."], "caution": "The crystal's structure or ground state is in some doubt; see the notes after the results.", "structure": {"cell": {"a": 3.638, "c": 3.667}, "sites": [["Mn", "1a", 0, 0, 0], ["Ni", "2e", 0, 0.5, 0.5], ["Ir", "1c", 0.5, 0.5, 0]], "relaxed_in": "r²SCAN", "starting_structure": "a calculated one from the Alexandria database"}, "values": {"mean_charges_e": {"Mn": 0.84, "Ni": 0.0, "Ir": -0.84}, "mean_basin_volumes_Å3": {"Mn": 9.6, "Ni": 10.9, "Ir": 17.3}}, "ground_state": {"method": "r²SCAN", "program": "our DFT code", "energy_above_hull_meV_per_atom": 65, "magnetic_order": "ferromagnetic", "kind_of_order_is_decided_in_this_method": false}, "notes_on_the_results": {"notes": ["The remaining notes are on the crystal's structure and ground state.", "The magnetic order is undecided, since the lowest states are too close to rank with confidence."]}, "run_times": {"this_property": ["Our DFT code, r²SCAN single point with Bader charges (4 atoms, 4,704 k-points, spin-polarised): 3.2 min on 4 vCPUs (Intel Xeon)."]}}